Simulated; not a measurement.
{"formula": "Ca3BN3", "space_group": "P4/mmm", "property": "point defect", "of": {"defect": "B on N's site", "site": ["N", "2g", 0, 0, 0.334]}, "method": {"name": "r²SCAN supercell at one k-point, searched from several starting structures in PBEsol, corrected for its size, and set against HSE06's band edges", "program": "VASP 6.6.1, with our DFT code for the band edges and the permittivity, and pydefect 0.10.1 for the correction", "known_error": "This sort of defect wasn't checked systematically, but donors' levels deeper than 0.1 eV were 0.4 eV from measured ones on average, and anion vacancies' 0.6 eV, and localised holes were up to 0.8 eV too deep; formation energies were 0.5 eV off for Schottky and Frenkel pairs, nearly all in halides, and a like calculation of neutral oxygen vacancies was 0.8 eV off."}, "notes": ["Only the nearest neighbours are listed, so longer bonds may be left out."], "caution": "Some of these results are doubtful; see the notes after them.", "structure": {"cell": {"a": 3.548, "c": 8.108}, "sites": [["Ca", "1a", 0, 0, 0], ["Ca", "2h", 0.5, 0.5, 0.2771], ["B", "1b", 0, 0, 0.5], ["N", "1c", 0.5, 0.5, 0], ["N", "2g", 0, 0, 0.334]], "relaxed_in": "r²SCAN", "starting_structure": "a measured one from the Crystallography Open Database"}, "values": {"host_band_gap_eV": 1.33, "stable_charges": [0, -1, -2], "further_charges_may_be_stable": true, "transition_levels": [{"charges": "0/-1", "above_valence_band_eV": null, "below_conduction_band_eV": null}, {"charges": "-1/-2", "above_valence_band_eV": 0.73, "below_conduction_band_eV": 0.59, "kind": "hole localised at the defect"}], "formation_energy_with_fermi_level_at_valence_band_top_eV": {"0": null, "-1": 3.02, "-2": 3.75}, "formation_energy_with_fermi_level_in_mid_gap_eV": 2.36, "growth_for_these_energies": {"favours_the_defect": "most", "chemical_potentials_from_elements_at_0_K_eV": {"B": -0.61, "N": -2.75}, "in_equilibrium_with": ["elemental Ca", "solid Ca₃B₂N₄ from the Materials Project"]}, "opposite_growth": {"chemical_potentials_from_elements_at_0_K_eV": {"B": -3.09, "N": -1.03}, "in_equilibrium_with": ["N₂ gas at 1000 K and 1 bar", "solid Ca₃N₂ from the Materials Project"], "adds_to_formation_energy_eV": 4.2}, "unpaired_electrons": {"-1": 1, "-2": 0}}, "ground_state": {"method": "r²SCAN", "program": "our DFT code", "energy_above_hull_meV_per_atom": 0, "magnetic_order": "none"}, "notes_on_the_results": {"notes": ["Charges from 0 to −2 were calculated, in a supercell of 56 atoms whose images lie 10.0 Å apart. There, at one mean-value k-point, away from Γ, VASP relaxed eight defect structures with PBEsol, and then, with r²SCAN, the best at each charge that the defect held. A relaxation stops, often at its first step in the second functional, once it is predicted to gain under 4 meV more in the first or 8 meV in the second, and that gain is counted. One that runs out of steps may have up to 50 meV left. The size correction (after Kumagai and Oba) uses a static permittivity of 14.7 to 16.2 by axis. Of two sites it is on the one that is lowest at a charge of −2, by 2.11 eV in PBEsol. Its other charges were started only there, and on another site its levels may differ.", "Aligned by the mean electrostatic potential, HSE06's valence-band top lies 0.38 eV below r²SCAN's, and its conduction-band bottom 0.08 eV above r²SCAN's, whose gap is 0.87 eV with the supercell's settings. Unless it is said below, a deep level stays put while those edges move, so its depth changes by that edge's shift.", "The level (0/−1) isn't given: a further hole may well be held like the one before it, but this method can't show how deeply. At the level (−1/−2) the hole is localised on and around one B (one with 1 B neighbour). Its energy is taken from the orbital that it empties, in the distorted cell with that orbital filled, since r²SCAN would spread it out, and moves with the valence-band top from r²SCAN to HSE06. In our tests holes that spread this far over their neighbours came out 0.2 to 0.3 eV too deep in a cell of the usual size. It isn't known whether the defect can turn positive.", "At a charge of −2, it has 1 B at 1.52 Å, where N had 1 B at 1.35 Å. At a charge of −1 the defect has the localised hole. 33% of its orbital is on one B, with 17% on one N and 8% on another B nearby. The first B's bond to B, of 1.52 Å, lengthens by 0.02 Å.", "The following capture's numbers are only for information, and aren't settled, since the carrier is loosely trapped, and in GaN such a one's emission came out 0.8 eV too low. At a charge of −1 the defect can capture an electron from the conduction-band bottom, which frees 0.59 eV. The atoms then move, by 1.0 amu^½ Å in mass-weighted distance, and give 0.45 eV to phonons, so the emission peaks at 0.15 eV. Of that relaxation, 0.27 eV is the correction for the cell's size, mostly for the ions' polarisation beyond it. The motion and its forces are only those within the cell. By the forces that set off that motion, the phonons' mean energy is 84 meV, and so the Huang–Rhys factor is 5.3. That makes the band 0.46 eV wide at half its height in the cold, and 0.48 eV at 300 K. The two states' parabolas cross 0.01 eV up, which is the classical barrier to capture without light. Any error in HSE06's gap passes into these energies.", "These numbers aren't settled, and are only for information. With the Fermi level at the valence-band top, the formation energy came out at 2.97 eV or less at a charge of 0. A bound isn't a run's energy, but that of the next charge with a weakly bound carrier added.", "N₂ is taken as no richer than at 1000 K and 1 bar, and all else is at 0 K. The supercell's shape and volume were held, and the strain around this B reaches its images, so the formation energies may be too high or too low.", "The remaining notes are on the crystal's structure and ground state.", "At its size, the gap in r²SCAN is typically 20 to 40% too narrow, by our tests, and can be under half the real one."]}, "run_times": {"this_property": ["Our DFT code, r²SCAN single point (7 atoms, 100 k-points): 6 s on 4 vCPUs (AMD EPYC).", "Our DFT code, HSE06 single point (7 atoms, 144 k-points): 15 s on 16 vCPUs (AMD EPYC).", "Our DFT code, r²SCAN single point with band energies (7 atoms, 216 k-points, bands at 4 k-points): 6 s on 4 vCPUs (AMD EPYC).", "Our DFT code, r²SCAN DFPT Γ-point phonons, permittivity and Born charges with their ground state (7 atoms, 216 k-points, further k-points of its own for the field's response): 26 s on 16 vCPUs (AMD EPYC).", "pydefect, finite-size charge corrections, 11 runs: 2 to 4 s each on 4 vCPUs (AMD EPYC), summing to 33 s.", "Its runs, timed or not, include those on the perfect crystal, and any on an element, but not those behind its hull of competing phases."]}}